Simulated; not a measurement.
{"formula": "Cs3Ag2PuBr9", "space_group": "P-3m1", "property": "Bader charges", "method": {"name": "r²SCAN+U (U = 1 eV on Pu), with Bader's analysis of the density", "program": "our DFT code", "known_error": "In our tests on over 100 crystals, our DFT code's and VASP's mean charges of an element differed by 0.01 e in the median, and by about 0.3 e at most, in perchlorates, where our DFT code's match a calculation with all the electrons."}, "notes": ["Sites are numbered by element in the order of the structure's list, and are given only where an element's atoms differ by 0.05 e or more.", "A Bader charge is not an oxidation state: in a salt it's usually smaller, and in an alloy it also counts how the atoms share the space.", "Our own script averages the atoms' charges, and gives any maximum of the density on a bond between two like atoms of a non-metal or metalloid to those atoms.", "Electrons between the atoms, as in an electride, count as an atom's unless the density has a maximum there.", "The values leave out spin–orbit coupling.", "The remaining notes are on the crystal's structure and ground state.", "r²SCAN+U can choose the wrong magnetic order, or give one to a crystal that really has none."], "caution": "The crystal's structure or ground state is in some doubt; see the notes after the results.", "structure": {"cell": {"a": 7.929, "c": 9.771}, "sites": [["Cs", "1a", 0, 0, 0], ["Cs", "2d", "1/3", "2/3", 0.3107], ["Ag", "2d", "1/3", "2/3", 0.851], ["Pu", "1b", 0, 0, 0.5], ["Br", "3e", 0.5, 0, 0], ["Br", "6i", 0.1688, 0.8312, 0.665]], "relaxed_in": "r²SCAN+U (U = 1 eV on Pu)", "starting_structure": "a calculated one from the Alexandria database"}, "values": {"mean_charges_e": {"Cs": 0.88, "Ag": 0.6, "Pu": 1.97, "Br": -0.64}, "charges_of_unlike_sites_e": {"Br1": -0.59, "Br2": -0.67}, "mean_basin_volumes_Å3": {"Cs": 41.0, "Ag": 19.0, "Pu": 20.3, "Br": 38.8}}, "ground_state": {"method": "r²SCAN+U", "program": "our DFT code", "energy_above_hull_meV_per_atom": 13, "magnetic_order": "ferromagnetic"}, "notes_on_the_results": {"notes": ["The remaining notes are on the crystal's structure and ground state.", "The ground state's moments on plutonium are the spins alone, without the orbital moments that spin–orbit coupling brings. The real moments on plutonium, and their order, may be quite different, or they may vanish.", "An order of the f orbitals strains the crystal by up to 0.7% and shifts atoms by up to 0.02 Å, which is averaged out in the structure that is given.", "The ground state's Fermi level lies about 0.2 eV below a gap of about 0.8 eV, with 1 hole between them for every 15 atoms.", "The crystal comes out as a metal with its U, which suits insulators: a U favours moments, and an order of charges or orbitals that would open a gap can be missed."]}, "run_times": {"this_property": ["Our DFT code, r²SCAN+U single point with Bader charges (15 atoms, 196 k-points, spin-polarised): 3.2 min on 16 vCPUs (Intel Xeon)."]}}